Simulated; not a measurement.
{"property": "XPS core-level shifts at a defect", "host": "bixbyite Y₂O₃", "formula": "Y2O3", "space_group": "Ia-3", "defect": "Ca on a site of Y", "symbol": "Ca_Y(-1)", "charge": -1, "series": ["Core-level shifts of the host's atoms around a guest on a site of Y in bixbyite Y₂O₃"], "method": "Every value is calculated by DFT, and not measured, in the plane-wave PAW program VASP 6.6.1. The cell has 160 sites, on a lattice from r²SCAN in our DFT code, with one mean-value k-point, a cutoff of 410 eV and the PAW files Ca_sv, O and Y_sv. The start is the lowest state of this charge in an earlier search of many sites, shapes and spins, in r²SCAN and HSE06. Its relaxation is in the meta-GGA r²SCAN, as a closed shell. That state's bonds, charges and core levels are used to choose at most three atoms, within 5.5 Å of the defect. On that structure, r²SCAN, the screened hybrid HSE06 and the GGA PBEsol give each one's binding energy as the difference of two total energies (ΔSCF), without and with a whole core hole. Its electron leaves the cell, the valence electrons relax, and the atoms and the other core electrons are held. The hole has no spin, and there is no spin–orbit coupling. Such an energy holds a constant of the PAW file, so only its shift is given, from a reference in the same supercell. Our own code aligns each cell with the perfect one by its far atoms' core levels, and takes out the potential of a charged defect's images, as Kumagai and Oba's point charges (Phys. Rev. B 89, 195205) in the crystal's calculated static permittivity. Bader charges are from critic2, with the smooth valence density summed in the whole density's basins, so they can differ from all-electron ones. The warm-ups start from neutral atoms' density, which in a charged cell draws a harmless warning from VASP's mixer (BRMIX).", "definitions": "A positive shift is to a higher binding energy. It's that between two peaks of one sample, with one Fermi level, in the limit of few defects. A defect that moves the Fermi level also moves all the peaks together, which isn't counted. A charged defect's own potential is counted, with no screening by free carriers or by a nearby defect of the other sign. The initial-state part is from the Kohn–Sham core level in the ground state, and the screening part is the rest, which is negative where the electrons screen the hole better than at the reference. The final state is the one that an SCF with a closed shell reached, and there are no satellites, widths or intensities. Few atoms lie beside a dilute defect, so a shift doesn't show that its peak could be seen. A small v is a vacancy.", "lab_check": "This method missed its lab check, whose mark was a mean miss of 25%. On 36 shifts of a host's atom with one or two known bonds changed, r²SCAN's mean miss was 0.63 eV, or 56% of the measured shifts' mean size (59% in HSE06 and 52% in PBEsol). Of the 34 that were measured at 0.3 eV or more, it gave 33 the right sign and 1 almost no shift, but it gave the smaller shift of Si–H in silicon the wrong sign. All are lines of O, C, Si, Ge or As, so no metal's line was checked, and none was measured at a lone defect in a bulk crystal. They are of the same bond at a surface, at an interface or in a film, where its strain, screening and charge differ. Our shift was too large in 13 of the 14 where our defect was charged (mostly O–H), and too small in 15 of the 22 where it was neutral. On 6 shifts between two forms of a guest, mostly in heavily doped or implanted samples, r²SCAN's mean miss was 2.55 eV (89%), with every sign right. Most of that miss is from two shifts in SiO₂ between forms of opposite charge, which it made about 2.5 times too large.", "known_error": "In our tests in r²SCAN, a cell about twice as large moved 35 shifts at 16 charged defects by a mean 0.02 eV (1.5% of their mean size) and at most 0.08, and 12 shifts at 6 neutral ones by a mean 0.04 eV (6%) and at most 0.15, at a deep defect in silicon. A cutoff of 600 eV with harder PAW files for the light elements moved 20 shifts by a mean 0.01 eV (0.7%). Like atoms' core levels in the perfect cells differ by up to 0.04 eV, and mostly by under 0.01, so a shift of under 0.1 eV means little. Searching 61 defects again, with three times the random moves, found a lower state at 7 of their 183 stable charges (4%).", "notes": ["Ca's own line isn't given, as this defect is the reference for Ca's other forms in this crystal."], "lines": [{"line": "O 1s", "atom": "O4", "which": "the O whose bonds the defect changes most, or one of several such, which is on or near a site of its own, 2.4 Å from the nearest part of the defect", "neighbours_in_r²SCAN": "3 Y at 2.21 to 2.30 Å and 1 Ca at 2.37 Å", "Bader_charge_in_r²SCAN_e": -1.46, "against": "the line of O in the perfect crystal", "shift_eV": {"r²SCAN": -0.55, "HSE06": -0.57, "PBEsol": -0.53}, "agreement_between_methods": "The three methods agree on the sign. They span 0.04 eV, or 7% of their mean size.", "parts_in_r²SCAN_eV": {"initial_state": -0.56, "screening": 0.01}, "alignment_and_images_included_in_r²SCAN_eV": -0.24, "reference_sites_in_r²SCAN": [{"neighbours": "4 Y at 2.25 to 2.33 Å", "Bader_charge_e": -1.47}]}, {"line": "Y 3d", "atom": "Y13", "which": "of the Y at and around the defect, the one with the largest initial-state shift, which is on or near a site of its own, 3.5 Å from the nearest part of the defect", "neighbours_in_r²SCAN": "6 O at 2.22 to 2.36 Å", "Bader_charge_in_r²SCAN_e": 2.19, "against": "the line of Y on the same kind of site in the perfect crystal", "shift_eV": {"r²SCAN": -0.36, "HSE06": -0.37, "PBEsol": -0.35}, "shift_from_the_mean_line_of_all_its_sites_eV": {"r²SCAN": -0.39, "HSE06": -0.4, "PBEsol": -0.37}, "agreement_between_methods": "The three methods agree on the sign. They span 0.02 eV, or 6% of their mean size.", "parts_in_r²SCAN_eV": {"initial_state": -0.36, "screening": 0.0}, "alignment_and_images_included_in_r²SCAN_eV": -0.23, "reference_sites_in_r²SCAN": [{"share": 0.25, "neighbours": "6 O at 2.28 Å", "Bader_charge_e": 2.21, "shift_from_the_mean_eV": 0.08}, {"is_this_atom's": true, "share": 0.75, "neighbours": "6 O at 2.25 to 2.33 Å", "Bader_charge_e": 2.2, "shift_from_the_mean_eV": -0.03}]}], "structure_in_r²SCAN": {"shape": "One Ca lies on a 6-fold site of Y, with 6 O at 2.37 Å. The site of Y that holds Ca is of kind 1 of 2, which has 6 O at 2.28 Å in the perfect crystal.", "largest_force_eV_per_Å": 0.02, "triplet_above_the_closed_shell_at_this_structure_and_k_point_eV": 4.92, "nearest_and_most_shifted_atoms": {"columns": "atom, x, y and z (Å from the defect's middle), Bader charge (e), and initial-state shift (eV; O 1s and Y 3d) from its own site in the perfect crystal, or for one of the defect's own atoms from its reference", "rows": ["Ca1 0.000 0.000 0.000 +1.57 –", "O2 1.107 1.546 -1.418 -1.46 -0.55", "O3 -1.419 -1.107 -1.546 -1.46 -0.55", "O4 -1.546 1.419 1.107 -1.46 -0.56", "O5 1.546 -1.419 -1.106 -1.46 -0.56", "O6 1.419 1.107 1.547 -1.46 -0.55", "O7 -1.107 -1.546 1.420 -1.46 -0.55", "Y8 2.301 0.006 -2.636 +2.19 -0.36", "Y9 2.637 2.300 0.007 +2.19 -0.36", "Y10 0.006 -2.637 -2.300 +2.19 -0.36", "Y11 -2.300 -0.006 2.637 +2.19 -0.36", "Y12 -2.636 -2.301 -0.006 +2.19 -0.36", "Y13 -0.006 2.636 2.301 +2.19 -0.36", "Y14 0.012 2.646 -2.989 +2.19 -0.28", "Y15 -2.989 -0.012 -2.645 +2.19 -0.28", "Y16 -2.646 2.989 0.013 +2.19 -0.28"]}, "primitive_cell_Å": ["5.3045 5.3045 5.3045", "5.3045 -5.3045 -5.3045", "-5.3045 5.3045 -5.3045"], "supercell_matrix": [[-1, 1, 0], [0, -1, 1], [1, 2, 1]], "nearest_image_Å": 15}, "run_times": ["r²SCAN relaxation in VASP, with core levels and a triplet's single point (160 atoms): 1,304 s on 16 vCPUs (AMD EPYC).", "r²SCAN relaxation of the perfect cell in VASP, with core levels and Bader charges (160 atoms): 566 s on 16 vCPUs (AMD EPYC).", "r²SCAN single point in VASP, and its Bader charges in critic2, 2 runs (160 atoms): 398 to 779 s each on 16 vCPUs (AMD EPYC).", "r²SCAN single points without a core hole and with each, in VASP, from a semilocal warm-up, 3 runs (160 atoms): 897 to 3,636 s each on 16 vCPUs (AMD EPYC).", "HSE06 single point without a core hole, in VASP, from a semilocal warm-up, 2 runs (160 atoms): 3,050 to 3,844 s each on 16 vCPUs (AMD EPYC).", "HSE06 single point with a core hole, in VASP, from a semilocal warm-up, 5 runs (160 atoms): 2,430 to 4,084 s each on 16 vCPUs (AMD EPYC, Intel Xeon).", "PBEsol single points without a core hole and with each, in VASP, from a semilocal warm-up, 3 runs (160 atoms): 494 to 1,552 s each on 16 vCPUs (AMD EPYC).", "PBEsol single point without a core hole, in VASP, from a semilocal warm-up (160 atoms): 256 s on 16 vCPUs (AMD EPYC)."]}